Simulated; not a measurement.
{"formula": "CdCr2O4", "space_group": "Fd-3m", "property": "magnetic ordering temperature, exchange couplings and magnons", "method": {"name": "r²SCAN+U (U = 1 eV on Cr) fit to collinear orders' energies, with a classical Monte Carlo", "program": "The DFT code and UppASD 6.0.2", "known_error": "On oxides and fluorides with a U it was mostly too low, and came within a quarter of the measured ordering temperature for 7 of 9 in our first test but only 1 of 11 in a second, where it gave 0.1 to 2 times the measured one, and it was far too high for a ferromagnetic iodide."}, "notes": ["The couplings are from the energies of collinear orders, with the relaxed crystal held. 11 runs were made, in cells of up to 28 atoms. The k-meshes have 32 to 64 points.", "The magnons are from linear spin-wave theory without anisotropy.", "The Curie–Weiss temperature is much rougher than an ordering temperature, and can have the wrong sign where couplings compete.", "A coupling's neighbours are the number of such pairs that an atom of its first site has, on average.", "With the same couplings, quantum spins S would have mean-field and Curie–Weiss temperatures (S + 1)/S times as large as these classical ones.", "With a U the couplings and magnons may still be too strong. Classical spins order too low, which can hide that in the temperature.", "The remaining notes are on the crystal's structure and ground state.", "In our tests on oxides, the gap in r²SCAN with a U missed measured ones by 0.5 eV on average, and was about as often too wide as too narrow.", "r²SCAN+U can choose the wrong magnetic order, or give one to a crystal that really has none."], "structure": {"origin_choice": 2, "cell": {"a": 8.625}, "sites": [["Cd", "8a", 0.125, 0.125, 0.125], ["Cr", "16d", 0.5, 0.5, 0.5], ["O", "32e", 0.2685, 0.2685, 0.2685]], "relaxed_in": "r²SCAN+U (U = 1 eV on Cr)", "starting_structure": "a measured one from the Crystallography Open Database"}, "values": {"curie_temperature_K": 22, "mean_field_temperature_K": 35, "curie_weiss_temperature_K": 35, "model_keeps_the_order": true, "magnon_bandwidth_meV": 10, "spin_wave_stiffness_meV_Å2": 7.4, "exchange_stiffness_pJ_per_m": 0.22, "mean_spins_with_what_they_induce_μB": {"Cr": 3.0}, "chief_couplings": [{"pair": "Cr–Cr", "distance_Å": 3.05, "neighbours": 6, "J_meV": 1.56}, {"pair": "Cr–Cr", "distance_Å": 5.28, "neighbours": 12, "J_meV": 0.11}, {"pair": "Cr–Cr", "distance_Å": 6.1, "neighbours": 6, "J_meV": -0.27}, {"pair": "Cr–Cr", "distance_Å": 6.1, "neighbours": 6, "J_meV": -0.13}, {"pair": "Cr–Cr", "distance_Å": 6.82, "neighbours": 12, "J_meV": 0.06}]}, "measured": ["The measured magnetic order is antiferromagnetic, in a spiral, with the crystal distorted to tetragonal, by spherical neutron polarimetry, at low temperature (Matsuda et al., Physical Review B, 2007).", "The measured Néel temperature is 7.8 K, from the specific heat, on a single crystal (Kant et al., arXiv:0906.3639, 2009).", "The measured Weiss temperature is −71 K, from the magnetic susceptibility, on a polycrystal (Rudolf et al., arXiv:cond-mat/0701080, 2007).", "A real order can be non-collinear, or repeat over a longer distance than any of the few arrangements that are calculated.", "A measured Weiss temperature is the intercept of a fit, and depends on the range that is fitted and on the crystal field as well as on the exchange.", "Measured: Curie-Weiss temperature -88 K (spinel).", "Measured: Curie-Weiss temperature -70 K (spinel)."], "ground_state": {"method": "r²SCAN+U", "program": "dft", "energy_above_hull_meV_per_atom": 0, "magnetic_order": "ferromagnetic"}, "notes_on_the_results": {"notes": ["They are fitted to E = −Σ J e·e over pairs of unit vectors, so a positive J favours parallel spins. There are 5 couplings, out to 6.8 Å, which take in those of longer bonds. The fit misses the energies by 0.02 meV per spin, where those energies span 7.6 meV per spin.", "All of one atom's couplings add up to: Cr +8.99 meV.", "In the model this order is stable against every small turn, so no spiral, canting or other order lies lower."]}, "run_times": {"this_property": ["r²SCAN+U single point, 9 runs (spin-polarised): from 7 s (14 atoms, 4×4×4 k-mesh) to 33 s (28 atoms, 36 k-points) on 4 vCPUs (AMD EPYC), summing to 3.1 min.", "r²SCAN+U single point, 2 runs (28 atoms, 32 k-points, spin-polarised): 11 s each on 16 vCPUs (AMD EPYC).", "UppASD, classical Heisenberg Monte Carlo temperature scan with the model's ground state and spin waves (4 spins and 84 couplings per cell, supercells of some thousands of spins): 23 s on 16 vCPUs (AMD EPYC).", "Together these used 25 vCPU-minutes."]}}